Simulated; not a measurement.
{"formula": "MnPd3Ge2", "space_group": "Pnma", "property": "orbital make-up of the electronic states", "method": {"name": "r²SCAN, with Löwdin's projections of the states", "program": "our DFT code", "known_error": "In our tests on 61 crystals, our DFT code and VASP agreed within 0.05 eV on a centre and 1 point on a share nine times in ten, but another choice of orbitals often changes a share by 10 to 60% of itself, and typically moves a centre by 0.1 eV, or by 0.3 for an early metal's d and 0.7 for a metal's p."}, "notes": ["Our DFT code projects the states on free atoms' orbitals, made orthogonal by Löwdin's method, and our own script averages over energy, so counts and shares are approximate.", "A shell's centre is the mean energy of the middle 80% of its filled states, over all its element's atoms, and its marks are the means around their 10% and 90% points. Its count includes its share of the bonds, so a formally empty shell has one too.", "Energies are from the Fermi level, and states are counted down to −12 eV, or −17 for Ge 4s and Ge 4p. A shell may have gaps between its marks, so its centre is a mean and needn't be a level. Weight in a distant band can pull a mark far out, and the centre too.", "Densities of states are of both spins, and are converged to about 5%, except beside narrow peaks and in dips. Those at the Fermi level are averaged over about 0.1 eV, so beside a steep edge they take in its tail.", "The rest of the states lies in shells that aren't named, such as most elements' outer s, or in no orbital, as between the atoms. Most metals' empty p shells aren't projected on, so their neighbours' counts and shares take in part of that weight.", "The remaining notes are on the crystal's structure and ground state.", "r²SCAN can give a metal moments that are too large, or that the real one lacks, and can choose the wrong order."], "caution": "The crystal's structure or ground state is in some doubt; see the notes after the results.", "values": {"filled_shells": {"Mn 3d": {"electrons_per_atom": 5.5, "centre_eV": -3.39, "lower_mark_eV": -5.1, "upper_mark_eV": -1.6}, "Pd 4d": {"electrons_per_atom": 9.3, "centre_eV": -3.71, "lower_mark_eV": -5.6, "upper_mark_eV": -2.0}, "Ge 4s": {"electrons_per_atom": 1.5, "centre_eV": -9.45, "lower_mark_eV": -11.2, "upper_mark_eV": -2.6}, "Ge 4p": {"electrons_per_atom": 2.9, "centre_eV": -4.23, "lower_mark_eV": -6.7, "upper_mark_eV": -0.9}}, "states_at_the_fermi_level_per_eV_per_atom": 0.29, "mean_states_per_eV_per_atom_in_ranges_from_the_fermi_level": {"−1.5 to 0 eV": 0.39, "−0.3 to 0 eV": 0.27, "0 to 0.3 eV": 0.3, "0 to 1.5 eV": 0.41}, "shares_at_the_fermi_level_percent": {"Ge 4p": 33, "Pd 4d": 29, "Mn 3d": 21, "Ge 4s": 6, "the rest": 10}, "states_at_the_fermi_level_per_eV_per_atom_of_its_element": {"Mn 3d": 0.37, "Pd 4d": 0.17, "Ge 4s": 0.05, "Ge 4p": 0.29}}, "structure": {"cell": {"a": 6.896, "b": 3.18, "c": 16.473}, "sites": [["Mn", "4c", 0.0117, 0.25, 0.2098], ["Pd", "4c", 0.036, 0.25, 0.9253], ["Pd", "4c", 0.1025, 0.25, 0.4346], ["Pd", "4c", 0.1726, 0.25, 0.6706], ["Ge", "4c", 0.2452, 0.25, 0.0504], ["Ge", "4c", 0.3017, 0.25, 0.8168]], "relaxed_in": "r²SCAN", "starting_structure": "a calculated one from the Materials Project"}, "ground_state": {"method": "r²SCAN", "program": "our DFT code", "energy_above_hull_meV_per_atom": 0, "magnetic_order": "ferromagnetic", "kind_of_order_is_decided_in_this_method": false}, "notes_on_the_results": {"notes": ["Within 1.5 eV of the Fermi level the density of states, per eV and atom and averaged over about 0.1 eV, is highest (0.64) at −1.45 eV. Within 1.5 eV of the Fermi level it is lowest (0.25) at −0.45 eV.", "The remaining notes are on the crystal's structure and ground state.", "The magnetic order is undecided, since the lowest states are too close to rank with confidence."]}, "run_times": {"this_property": ["Our DFT code, r²SCAN single point with density of states (24 atoms, 165 k-points, 840-point k-mesh for the density of states, spin-polarised): 5.3 min on 16 vCPUs (AMD EPYC)."]}}